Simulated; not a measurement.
{"formula": "RaCa2In6O12", "space_group": "P-6", "property": "refractive index and optical absorption", "method": {"name": "r²SCAN by independent particles, moved to HSE06's gap, without excitons, local fields, phonons or spin–orbit coupling", "program": "dft", "known_error": "In our tests on 54 crystals with direct gaps over 1.2 eV, it missed the refractive index measured below the gap by 3% on average, while Abbe numbers were about a quarter too high, and absorption near the edge was often only half the measured."}, "notes": ["The onsets share the error of HSE06's gap. In our tests on 31 oxides and halides of Zn, Cd, Ga, In, Ge, Sn or Sb, HSE06's gap was nearly always narrower than the measured one, by 0.55 eV on average.", "The remaining notes are on the crystal's structure and ground state.", "Nearly all the compounds of Ra from which the hull is built are copies of like elements' compounds, so a missing competing phase is likelier than usual.", "The gap in r²SCAN is typically 20 to 30% too narrow, by our tests."], "structure": {"cell": {"a": 9.948, "c": 3.259}, "sites": [["Ra", "1a", 0, 0, 0], ["Ca", "1c", "1/3", "2/3", 0], ["Ca", "1f", "2/3", "1/3", 0.5], ["In", "3j", 0.0055, 0.3548, 0], ["In", "3k", 0.3539, 0.3493, 0.5], ["O", "3j", 0.1148, 0.799, 0], ["O", "3j", 0.5316, 0.3975, 0], ["O", "3k", 0.1302, 0.5286, 0.5], ["O", "3k", 0.2902, 0.1033, 0.5]], "relaxed_in": "r²SCAN", "starting_structure": "a guess, made by putting other elements into another crystal's structure, with its cell estimated from like compounds, by learned potentials and a fit to DFT's volumes"}, "values": {"refractive_index_at_long_wavelengths": 2.0, "electronic_permittivity": 3.98, "refractive_index_at_589_nm": 2.04, "refractive_index_at_589_nm_by_polarisation": {"across c": 2.03, "along c": 2.06}, "birefringence_at_long_wavelengths": 0.029, "birefringence_at_589_nm": 0.028, "abbe_number": 28, "onset_of_direct_absorption_at_1_per_μm_eV": 3.72, "onset_above_band_gap_eV": 0.2, "onset_of_direct_absorption_at_10_per_μm_eV": 4.54, "direct_absorption_at_589_nm_per_μm": 0, "efficiency_of_an_ideal_solar_cell_0.5_μm_thick_by_direct_absorption_percent": 0.6}, "ground_state": {"method": "r²SCAN", "program": "dft", "energy_above_hull_meV_per_atom": 0, "magnetic_order": "none"}, "notes_on_the_results": {"notes": ["Every transition is moved up by 0.85 eV, which makes the least direct gap 3.53 eV, as in HSE06. That is also its band gap, to within 0.02 eV.", "The transition across r²SCAN's least direct gap, at Γ, is forbidden or nearly so: its Kane energy 2|p|²/m is under 0.01 eV. The first transition at that point whose mean Kane energy is 1 eV or more lies 0.08 eV higher.", "Some polarisation reaches 1 per μm at 3.66 eV, and at 3.94 eV all of them do, a spread of 0.29 eV. By axis, it is first reached at 3.66 eV across c and 3.94 eV along c.", "Up to 11 eV, the mean ε₂, smoothed by 0.1 eV, has peaks of 4.3 at 8.9 eV and 4.3 at 10.4 eV."]}, "run_times": {"this_property": ["HSE06 single point with band energies (21 atoms, 63 k-points, bands at 5 k-points): 90 s on 32 vCPUs (Intel Xeon).", "r²SCAN single point with independent-particle optics, 2 runs (21 atoms, 81 k-points): 50 s (1 k-point for the optics, 48 empty bands) and 28 min (76 empty bands, k·p interpolation between the k-points) on 4 vCPUs (Intel Xeon).", "Together these used 2.7 vCPU-hours."]}}